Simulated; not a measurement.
{"formula": "Ba2OSe", "space_group": "Pmn2_1", "property": "point defect", "of": {"defect": "Se vacancy"}, "method": {"name": "r²SCAN+rVV10 supercell at one k-point, searched from several starting structures in PBEsol, corrected for its size, and set against HSE06's band edges", "program": "VASP 6.6.1, with our DFT code for the band edges and the permittivity, and pydefect 0.10.1 for the correction", "known_error": "Seven anion vacancies' levels were 0.6 eV from measured ones on average; formation energies were 0.5 eV off for Schottky and Frenkel pairs, nearly all in halides, and a like calculation of neutral oxygen vacancies was 0.8 eV off."}, "notes": ["Charges from +2 to 0 were calculated, in a supercell of 48 atoms whose images lie 10.7 Å apart. There, at one mean-value k-point, away from Γ, VASP relaxed five defect structures with PBEsol, and then, with r²SCAN+rVV10, the best at each charge that the defect held. A relaxation stops, often at its first step in the second functional, once it is predicted to gain under 4 meV more in the first or 8 meV in the second, and that gain is counted. One that runs out of steps may have up to 50 meV left. The size correction (after Kumagai and Oba) uses a static permittivity of 13 to 22 by axis.", "The remaining notes are on the crystal's structure and ground state.", "The gap in r²SCAN+rVV10 is typically 20 to 30% too narrow, by our tests."], "caution": "Some of these results are doubtful; see the notes after them.", "values": {"host_band_gap_eV": 2.9, "stable_charges": [2, 1, 0], "further_charges_may_be_stable": true, "transition_levels": [{"charges": "+2/+1", "above_valence_band_eV": 1.47, "below_conduction_band_eV": 1.43}, {"charges": "+1/0", "above_valence_band_eV": 2.59, "below_conduction_band_eV": 0.31}], "formation_energy_with_fermi_level_at_valence_band_top_eV": {"+2": -4.13, "+1": -2.66, "0": -0.07}, "formation_energy_with_fermi_level_in_mid_gap_eV": -1.23, "growth_for_these_energies": {"favours_the_defect": "most", "chemical_potentials_from_elements_at_0_K_eV": {"Se": -4.79}, "in_equilibrium_with": ["the phases into which the crystal would decompose, in its place", "elemental Ba", "solid BaSe from the Materials Project"]}, "opposite_growth": {"chemical_potentials_from_elements_at_0_K_eV": {"Se": -1.07}, "in_equilibrium_with": ["the phases into which the crystal would decompose, in its place", "solid BaO from the Materials Project", "solid BaSe from the Materials Project", "solid BaSeO₃ from the Materials Project"], "adds_to_formation_energy_eV": 3.72}, "unpaired_electrons": {"+2": 0, "+1": 1, "0": 0}, "capture_of_a_carrier": {"charge_before": 1, "captures": "hole", "zero_phonon_line_eV": 1.47, "relaxation_energy_eV": 0.57, "mean_phonon_energy_meV": 25, "huang_rhys_factor": 23.3, "classical_barrier_to_nonradiative_capture_eV": 0.35, "emission_peak_if_radiative_eV": 0.9, "emission_width_at_300_K_eV": 0.42}}, "structure": {"cell": {"a": 4.107, "b": 8.483, "c": 6.553}, "sites": [["Ba", "2a", 0, 0.07, 0], ["Ba", "2a", 0, 0.6508, 0.0856], ["O", "2a", 0, 0.1251, 0.6207], ["Se", "2a", 0, 0.6479, 0.5933]], "relaxed_in": "r²SCAN+rVV10", "starting_structure": "a calculated one from the Open Quantum Materials Database"}, "ground_state": {"method": "r²SCAN+rVV10", "program": "our DFT code", "energy_above_hull_meV_per_atom": 104, "magnetic_order": "none"}, "notes_on_the_results": {"notes": ["Aligned by the mean electrostatic potential, HSE06's valence-band top lies 0.37 eV below r²SCAN+rVV10's, and its conduction-band bottom 0.29 eV above r²SCAN+rVV10's, whose gap is 2.24 eV with the supercell's settings. Unless it is said below, a deep level stays put while those edges move, so its depth changes by that edge's shift.", "At a charge of +2, its 6 nearest Ba (at first 3.21 to 3.33 Å away) move about 0.15 Å outwards. At a charge of +1, with one unpaired electron and 71% of the atoms' spin on six Ba, its 6 nearest Ba (at first 3.21 to 3.33 Å away) move by under 0.05 Å on average. At a charge of 0, its 6 nearest Ba (at first 3.21 to 3.33 Å away) move about 0.05 Å inwards.", "These energies put the crystal 104 meV per atom above its competing phases of other formulas, so it is taken as level with them, which narrows the chemical potentials' range or fixes them.", "At a charge of +1 the defect can capture a hole from the valence-band top, which frees 1.47 eV. The atoms then move, by 4.2 amu^½ Å in mass-weighted distance, and give 0.57 eV to phonons, so the emission peaks at 0.90 eV. Of that relaxation, 0.28 eV is the correction for the cell's size, mostly for the ions' polarisation beyond it. The motion and its forces are only those within the cell. By the forces that set off that motion, the phonons' mean energy is 25 meV, and so the Huang–Rhys factor is 23. That makes the band 0.28 eV wide at half its height in the cold, and 0.42 eV at 300 K. The two states' parabolas cross 0.35 eV up, which is the classical barrier to capture without light. Any error in HSE06's gap passes into these energies. Stiff modes rule the phonons' mean energy, so the Huang–Rhys factor is a lower bound. The hole is taken from its band's edge, though by this method it first traps itself in this crystal, by 0.17 eV, which would lower the zero-phonon line by as much. In our tests in GaN, this method's emission peaks were 0.15 to 0.9 eV too low.", "No run was made at a negative charge, since the search stops where PBEsol shows no level of the defect's own for more electrons, so such a state isn't ruled out.", "O₂ is taken as no richer than at 1000 K and 1 bar, and all else is at 0 K. With the Fermi level less than 2.66 eV above the valence-band top its energy is below zero, so it would form until it had pushed the Fermi level back. No growth is in equilibrium with so unstable a crystal. Its own atoms' chemical potentials are on average 0.10 eV higher than those that are used, and one element's may be many times that, which would shift the formation energies, but not the levels. When neutral it costs about nothing, so it mixes freely with the host.", "HSE06 often makes so wide a gap too narrow, by a few tenths of an eV or, in the widest, by over 2 eV, so levels may lie further from one edge or both than is given, and one just inside the true gap may be missed. The edges' error also passes into the formation energies of charged states, and of those with a shallow or localised carrier.", "The remaining notes are on the crystal's structure and ground state.", "Another structure of this formula, one built by analogy with a form of Ba₂OTe, in space group P4/nmm, lies 75 meV per atom below the crystal."]}, "run_times": {"this_property": ["Our DFT code, r²SCAN single point, 2 runs (8 atoms): 15 s (54 k-points) and 27 s (168 k-points) on 4 vCPUs (Intel Xeon).", "Our DFT code, r²SCAN single point with band energies, 3 runs (8 atoms): from 15 s (54 k-points, bands at 4 k-points) to 45 s (54 k-points, bands at 84 k-points) on 4 vCPUs (Intel Xeon), summing to 77 s.", "Our DFT code, HSE06 single point with band energies (8 atoms, 54 k-points, bands at 4 k-points): 80 s on 16 vCPUs (Intel Xeon).", "Our DFT code, r²SCAN DFPT Γ-point phonons, permittivity and Born charges with their ground state (8 atoms, 72 k-points, further k-points of its own for the field's response): 55 s on 16 vCPUs (Intel Xeon).", "pydefect, finite-size charge corrections, 7 runs: 2 s each on 4 vCPUs, summing to 14 s.", "Its runs, timed or not, include those on the perfect crystal, and any on an element, but not those behind its hull of competing phases."]}}